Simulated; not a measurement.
{"formula": "Co2Si", "space_group": "Pnma", "property": "dilute substitutional solute", "of": {"solute": "As"}, "method": {"name": "r²SCAN supercell, relaxed in a fixed cell and corrected for its strain", "program": "dft", "known_error": "In pure non-magnetic metals, plain r²SCAN missed 22 measured heats of solution by 0.13 eV on average and up to 0.5, 32 changes of volume by 0.6 Å³ and up to 3.8, with transition metals' the worst, and 18 bindings with a vacancy by 0.07 eV and up to 0.2, and all three heats at saturation were 0.3 to 0.7 eV too high; no compound was checked; no magnet was checked in this functional."}, "notes": ["One atom of As took the place of one of Si or Co in a ferromagnetic supercell of 72 atoms that repeats every 9.3 Å, and the atoms were relaxed in the fixed cell. Each of three unlike sites was calculated.", "No site between the atoms was calculated. Each relaxation kept its starting symmetry, so a lower form with less would have been missed. Zero-point motion and the entropy of vibrations are left out.", "An element's sites are numbered in the order in which the structure lists them.", "The remaining notes are on the crystal's structure and ground state.", "r²SCAN puts the magnetic metals Cr, Fe and Co too low in energy beside many of their compounds, so one that has been made can seem unstable, most of all where that element is among its competing phases.", "r²SCAN can give a metal moments that are too large, or that the real one lacks, and can choose the wrong order."], "caution": "The crystal's structure or ground state is in some doubt; see the notes after the results.", "structure": {"cell": {"a": 4.853, "b": 3.705, "c": 6.966}, "sites": [["Co", "4c", 0.0353, 0.25, 0.2211], ["Co", "4c", 0.1726, 0.25, 0.5633], ["Si", "4c", 0.201, 0.25, 0.8961]], "relaxed_in": "r²SCAN", "starting_structure": "a measured one from the Crystallography Open Database"}, "values": {"replaces": "Si", "heat_of_solution_from_its_element_eV": 0.14, "chemical_potential_of_the_replaced_atom_for_that_heat_from_its_element_eV": -0.96, "heat_of_solution_at_saturation_eV": 0.55, "change_of_volume_Å3_per_solute_atom": 2.9}, "ground_state": {"method": "r²SCAN", "program": "dft", "energy_above_hull_meV_per_atom": 4, "magnetic_order": "ferromagnetic"}, "notes_on_the_results": {"notes": ["Its heat of solution on Si is 0.14 eV, counted from black As (space group Cmce, not its usual form). That is for the growth of the host that favours the solute most, with a chemical potential, counted from the element at 0 K, of −0.96 eV for Si, in equilibrium with solid Co₃Si (structure by analogy). It would be 1.93 eV on Co1 and 2.19 eV on Co2, in the growth that favours each. At saturation the heat on Si is 0.55 eV, with chemical potentials, counted from the elements at 0 K, of −0.42 eV for As and −0.96 eV for Si, in equilibrium with solid Co₃Si (structure by analogy) and solid CoAs₂ from the Materials Project. That heat depends on how stable solid Co₃Si really is, for which only a predicted structure was used. The higher that is, the less dissolves.", "Relaxing moves the nearest atoms: 10 Co by 0.02 Å outwards on average. By the cell's stress and the host's bulk modulus, each atom of As would swell the crystal by 2.9 Å³, or 28% of a mean atom's volume. The As has next to no moment. It changes the crystal's net moment by −0.30 μB.", "The remaining notes are on the crystal's structure and ground state.", "Learned potentials relaxed some other structures of this formula and put them higher, and DFT didn't calculate them, so one may still be lower."]}, "run_times": {"this_property": ["Choice of a supercell: 2 s on 16 vCPUs (AMD EPYC).", "r²SCAN single point, 3 runs (12 atoms, 1,152 k-points, spin-polarised): 69 s to 2.6 min each on 16 vCPUs (AMD EPYC), summing to 5.5 min.", "r²SCAN single point, 3 runs (72 atoms, 192 k-points, spin-polarised): 9.0 to 12 min each on 32 vCPUs (AMD EPYC), summing to 31 min.", "r²SCAN relaxation in a fixed cell, 6 runs (72 atoms, 24 k-points, spin-polarised): from 3.5 min (4 steps) to 7.1 min (6 steps) on 16 vCPUs (AMD EPYC), summing to 29 min.", "Together these used 26 vCPU-hours.", "Its runs, timed or not, include those on the perfect crystal, but not any shared ones behind its elements' energies and its competing phases."]}}